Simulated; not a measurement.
{"formula": "LaAgSb2", "space_group": "P4/nmm", "property": "phonon-limited electrical resistivity", "method": {"name": "Harmonic phonons and their coupling to the electrons by linear response in PBEsol, with spin–orbit coupling, and then the Boltzmann equation, whose result our own script scales to the converged plasma energy", "program": "dft", "known_error": "In our tests on 16 heavy metals it gave 0.6 to 1.3 times the measured resistivities, and typically 0.85 times."}, "notes": ["The mesh of phonons stands for a supercell 12 Å wide. The electrons' smearing of 0.4 eV, with which the phonons were calculated, can hide a weak charge-density wave. For the sums over the Fermi surface, the phonons and their coupling were interpolated onto a much denser mesh.", "The resistivity that is given without an axis is the inverse of the conductivity's mean over directions, the mean free path is a mean too, and the plasma energy a root mean square.", "It's in PBEsol since the DFT code's linear response in r²SCAN doesn't take spin–orbit coupling."], "caution": "Some of these results are doubtful; see the notes after them.", "values": {"resistivity_300K_microohm_cm": 29, "resistivity_by_axis_300K_microohm_cm": {"a": 20, "c": 160}, "resistivity_rise_300K_percent_per_K": 0.35, "resistivity_77K_microohm_cm": 5.7, "resistivity_of_8nm_wire_along_best_of_three_axes_300K_microohm_cm": 46, "current_weighted_mean_free_path_300K_nm": 9.5, "drude_lifetime_300K_fs": 11, "electronic_thermal_conductivity_by_wiedemann_franz_300K_W_per_m_K": 26, "plasma_energy_eV": 4.0, "plasma_energy_by_axis_eV": {"a": 4.8, "c": 1.5}, "root_mean_square_fermi_speed_1e6_m_per_s": 0.68, "states_of_both_spins_at_fermi_level_per_eV_per_atom": 0.34, "electron_phonon_coupling_lambda": null, "transport_electron_phonon_coupling": 0.47, "phonon_energy_below_which_half_of_the_transport_coupling_lies_meV": 12, "phonon_energy_below_which_half_of_the_resistivity_at_77K_lies_meV": 11}, "measured": ["Measured: plasma energy 5.01 eV (single crystal, in the basal plane, 295 K, reflectivity)."], "structure": {"origin_choice": 2, "cell": {"a": 4.388, "c": 10.976}, "sites": [["La", "2c", 0.25, 0.25, 0.2612], ["Ag", "2a", 0.75, 0.25, 0], ["Sb", "2b", 0.75, 0.25, 0.5], ["Sb", "2c", 0.25, 0.25, 0.832]], "relaxed_in": "r²SCAN+rVV10", "starting_structure": "a calculated one from the Materials Project"}, "ground_state": {"method": "r²SCAN+rVV10", "program": "dft", "energy_above_hull_meV_per_atom": 0, "magnetic_order": "none"}, "notes_on_the_results": {"notes": ["The values aren't for the structure given, but for the one to which it relaxes again in PBEsol without dispersion forces or spin–orbit coupling, where its volume is 3.4% smaller and its cell's proportions change by 3%.", "The density of states is averaged over much less than 0.1 eV, and a mean over that range differs from it.", "In μΩ cm, the resistivity is 1207 times the transport coupling, λ_tr, over the square of the plasma energy in eV, times 0.98 for how fully 300 K excites the phonons, and times 0.83 for the rest: the current favours the states that scatter least, and the bands change within kT of the Fermi level. The rise with temperature and the value at 77 K are by Ziman's formula, which at 77 K lay 10 to 80% above the full Boltzmann equation in our tests.", "The wire is a square one along a, the best of three directions at right angles, whose walls scatter every electron diffusely. Wires in other directions may differ: in our two tests on cubic metals, they gave up to 7% more in NiAl, and about twice as much in ReO₃.", "The mean free path isn't scaled to the converged plasma energy, and its convergence with the mesh for the Fermi surface wasn't checked. With an eighth of the points on the mesh for the Fermi surface, the resistivity comes out 22% lower, and changes by up to 22% along single directions, and the wire's differs by 6%. That is usually mostly the coarser mesh's own error, and no error bar. The density of states on the mesh for the Fermi surface is 5% below the converged one, so λ is probably about as much too low. The figure that is given for the states at the Fermi level is the converged one, and not the mesh's. The phonons' own mesh wasn't refined. At q = (0, 0, 0.5), q = (0.5, 0, 0.5) and q = (0.5, 0.5, 0.5) in the reciprocal axes of the cell that is given, where a distortion would double the primitive cell, the phonons are merely interpolated, so an instability there could be missed.", "λ comes out at 0.31, but isn't among the values, since it isn't shown to be converged with the meshes.", "The calculation of its superconductivity also tried meshes that this one didn't, and came to λ = 0.31."]}, "run_times": {"this_property": ["PBEsol single point, 2 runs (8 atoms): 7 s (64 k-points) and 17 s (432 k-points) on 4 vCPUs (AMD EPYC).", "PBEsol relaxation (8 atoms, 196 k-points, 5 steps): 16 s on 4 vCPUs (AMD EPYC).", "PBEsol+SOC DFPT electron–phonon coupling with its ground state, Boltzmann resistivity and Eliashberg equations (8 atoms, 216 k-points, 8-point q-mesh, 4,096-point fine k- and q-mesh): 1.9 h on 60 vCPUs (Intel Xeon).", "Together these used 116 vCPU-hours."]}}